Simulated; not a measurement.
{"what": "Decomposition of SiH3OH in the gas", "formula": "SiH4O", "about": "The first step by which one uncharged molecule falls into two, in the gas, which competes with atomic layer deposition. Routes of several steps, chains of radicals, reactions between molecules and those on surfaces weren't searched, and any of them can be far faster. The molecule is a precursor, a co-reactant or a possible by-product of a cycle that deposits a conductor, and may never have been made. Formulas show which atoms are joined, and no multiple bonds.", "method": {"program": "The DFT code, in Gaussian basis sets, with all electrons and scalar relativity (X2C), but for the values that are marked as in plane waves.", "search": "The learned potential OrbMol-v2 searched each species' shapes, conformers and spins. It also ranked the breaking of every bond outside a ring, and the usual eliminations, in which an atom or group moves through a ring of up to six to another that then leaves. It sought the saddles of up to six with low products. DFT followed the loss of each ligand from a metal, and what the potential found likeliest of the rest. Retro-ene steps, those that break two bonds of a ring, and most within one alkyl group weren't searched.", "structures": "The lowest few forms of each low spin, and the saddles, were relaxed in PBE0-D3(BJ), which also gave the harmonic vibrations. That used x2c-TZVPPall on C and H, and the energies' basis on other atoms.", "energies": "Single points on those structures, each with a search for lower electronic states, in x2c-TZVPPall (quadruple zeta from K on) with added diffuse functions, and with no counterpoise correction. Open shells are unrestricted, and so is a singlet where that lowers it. Each species has the spin that is lowest in ωB97M-V, which is the main method, and a saddle has the molecule's. ωB97M(2) is a double hybrid, which can fail badly for a partly filled d shell.", "CCSD(T)": "On restricted Hartree–Fock orbitals, in x2c-TZVPPall, plus MP2's change on going to x2c-QZVPPall with added diffuse functions. Hf to Hg instead have cc-pwCVTZ-PP and cc-pwCVQZ-PP, with core potentials. The valence is correlated, with any shells just under it. It isn't extrapolated to a complete basis.", "plane_waves": "Four functionals that are used on metals' surfaces are shown for comparison, and enter no rate. They are PAW single points on the same structures and spins, with 10 Å or more between periodic images, and cutoffs centred on 510 or 570 eV. RPBE has no dispersion, and optB88-vdW is close kin to rev-vdW-DF2, so their agreement shows little.", "thermal_terms": "An ideal gas of rigid rotors with unscaled harmonic vibrations, in one conformer. The entropy of modes under about 100 cm⁻¹ is damped by Grimme's formula. All the methods share these terms, and the spin–orbit shift.", "charges_and_bond_orders": "Intrinsic charges come from the DFT code's own form of intrinsic atomic orbitals, and bond orders are Wiberg–Mayer indices in similar orbitals.", "rates": "A channel with a saddle has transition-state theory's rate, with no tunnelling. One without is a rough ceiling, as no path was calculated: the equilibrium constant, times the rate at which its products would rejoin at every collision of hard spheres 5 Å across. That ceiling and kT/h cap every channel. A barrier to rejoining, a change of spin or the need to line up can make the real rate lower by powers of ten. Each is then slowed to 100 Pa of N2 by Lindemann and Hinshelwood's formula, with strong collisions and harmonic states. They're forward rates alone, and an error of 10 kJ/mol changes one 8-fold at 300 °C. The shared entropies' error can be tenfold too, and isn't in the spread."}, "check_against_measurements": "A check on 9 measured activation energies (of β-hydride elimination from alkyls of B, Al and Ga, and of the decay of SiH4, Si2H6 and GeH4) missed its marks, as only 5 gave a saddle in PBE0. With ωB97M-V added for such saddles, 9 of the same cases give one, and ωB97M-V is off by a mean of 10 kJ/mol (6.3%), and most on Si2H6, whose saddle lies under its products. Its changes between like molecules are 83% off, and too few are clear for a verdict. On 36 measured main-group bond enthalpies (nearly all to H, halogens or alkyls, and none of them to Ga or In), ωB97M-V is off by a mean of 10 kJ/mol (3.1%), and passes the marks that were set beforehand. Those had too few cases like this molecule's fastest channel to check it. Against 5 measured rates of silanes' and aluminium alkyls' eliminations at high pressure, the rates were off by a mean factor of 18.1 in ωB97M-V, 19.8 in PBE0-D3(BJ) and 86.0 in r²SCAN-D4. As free-energy barriers, in ωB97M-V, 8 differences between them of over 0.2 eV (0.68 on average) were 29% off, and 100% had the right sign. So ωB97M-V missed our pass mark (tenfold, with differences under 50% off and 85% right in sign). No transition metal's rate was checked, nor the slowing at low pressure.", "searched": {"starts_of_the_molecule": 24, "channels_ranked_by_the_learned_potential": 6, "saddles_sought": 3, "saddles_that_it_found": 3}, "channels": [{"reaction": "SiH3OH → SiHOH + H2", "how": "H and H join and leave the same Si", "products_less_the_molecule": {"enthalpy_at_298_K_kJ_per_mol": {"ωB97M-V": 179.7, "PBE0-D3(BJ)": 194.8, "r²SCAN-D4": 198.1, "ωB97M(2)": 184.6, "CCSD(T)": 184.7}, "agreement": "They agree on its sign, and span 18 kJ/mol, or 10% of ωB97M-V's.", "the_same_in_plane_waves": {"rev-vdW-DF2": 168.0, "r²SCAN+rVV10": 198.8, "optB88-vdW": 168.7, "RPBE": 162.6}, "PBE0-D3(BJ)_entropy_at_298_K_and_1_bar_J_per_mol_K": 115}, "saddle": {"notes": "It's the lowest of 24 tries with the learned potential, refined in PBE0-D3(BJ). It was followed downhill to both sides in PBE0-D3(BJ).", "over_the_molecule": {"enthalpy_at_298_K_kJ_per_mol": {"ωB97M-V": 267.4, "PBE0-D3(BJ)": 254.7, "r²SCAN-D4": 250.4, "ωB97M(2)": 278.1, "CCSD(T)": 271.1}, "agreement": "They agree on its sign, and span 28 kJ/mol, or 10% of ωB97M-V's.", "the_same_in_plane_waves": {"rev-vdW-DF2": 235.6, "r²SCAN+rVV10": 250.4, "optB88-vdW": 242.8, "RPBE": 235.3}, "PBE0-D3(BJ)_entropy_at_298_K_and_1_bar_J_per_mol_K": 3}, "in_PBE0-D3(BJ)": {"imaginary_wavenumber_cm⁻¹": 1221, "breaking": [{"bond": "Si–H", "length_Å": 1.686, "PBE0_order": 0.76}, {"bond": "Si–H", "length_Å": 1.516, "PBE0_order": 0.72}], "forming": [{"bond": "H–H", "length_Å": 1.193, "PBE0_order": 0.2}], "atoms_Å": "O 0.000 0.000 0.000; H 0.833 0.318 0.347; Si -0.191 -1.631 -0.204; H 0.431 -2.226 1.245; H -0.735 -2.340 1.019; H 1.056 -2.321 -0.629"}}, "forward_rate_at_300_°C": {"log10_per_s_in_100_Pa_of_N2": {"ωB97M-V": -11.2, "PBE0-D3(BJ)": -10.1, "r²SCAN-D4": -9.7, "ωB97M(2)": -12.2, "CCSD(T)": -11.5}, "in_ωB97M-V": {"at_high_pressure": {"log10_per_s": -11.1, "Arrhenius_energy_kJ_per_mol": 272, "log10_of_the_prefactor_per_s": 13.6}, "log10_of_the_share_of_10_Pa_of_this_reactant_that_this_step_alone_would_split_at_equilibrium": -3.1}}}, {"reaction": "SiH3OH → SiH2O + H2", "how": "H moves from Si to H through a ring of 4 atoms, and the bond between that H and O breaks", "products_less_the_molecule": {"enthalpy_at_298_K_kJ_per_mol": {"ωB97M-V": 189.0, "PBE0-D3(BJ)": 198.9, "r²SCAN-D4": 185.3, "ωB97M(2)": 183.6, "CCSD(T)": 185.0}, "agreement": "They agree on its sign, and span 15 kJ/mol, or 8% of ωB97M-V's.", "the_same_in_plane_waves": {"rev-vdW-DF2": 160.4, "r²SCAN+rVV10": 184.8, "optB88-vdW": 157.8, "RPBE": 153.9}, "PBE0-D3(BJ)_entropy_at_298_K_and_1_bar_J_per_mol_K": 108}, "saddle": {"notes": "It's the lowest of 16 tries with the learned potential, refined in PBE0-D3(BJ). It was followed downhill to both sides in PBE0-D3(BJ).", "over_the_molecule": {"enthalpy_at_298_K_kJ_per_mol": {"ωB97M-V": 273.0, "PBE0-D3(BJ)": 264.8, "r²SCAN-D4": 255.0, "ωB97M(2)": 272.5, "CCSD(T)": 274.8}, "agreement": "They agree on its sign, and span 20 kJ/mol, or 7% of ωB97M-V's.", "the_same_in_plane_waves": {"rev-vdW-DF2": 240.5, "r²SCAN+rVV10": 253.3, "optB88-vdW": 243.8, "RPBE": 240.0}, "PBE0-D3(BJ)_entropy_at_298_K_and_1_bar_J_per_mol_K": -8}, "in_PBE0-D3(BJ)": {"imaginary_wavenumber_cm⁻¹": 1348, "breaking": [{"bond": "Si–H", "length_Å": 1.756, "PBE0_order": 0.3}, {"bond": "O–H", "length_Å": 1.508, "PBE0_order": 0.2}], "forming": [{"bond": "H–H", "length_Å": 0.942, "PBE0_order": 0.44}], "atoms_Å": "O 0.000 0.000 0.000; H 0.797 -0.413 1.212; Si -0.051 -1.518 0.362; H 1.009 -1.178 1.720; H -1.188 -2.156 1.072; H 0.748 -2.556 -0.337"}}, "forward_rate_at_300_°C": {"log10_per_s_in_100_Pa_of_N2": {"ωB97M-V": -12.3, "PBE0-D3(BJ)": -11.6, "r²SCAN-D4": -10.7, "ωB97M(2)": -12.3, "CCSD(T)": -12.5}, "in_ωB97M-V": {"at_high_pressure": {"log10_per_s": -12.3, "Arrhenius_energy_kJ_per_mol": 276, "log10_of_the_prefactor_per_s": 12.8}, "log10_of_the_share_of_10_Pa_of_this_reactant_that_this_step_alone_would_split_at_equilibrium": -3.8}}}, {"reaction": "SiH3OH → SiH2OH + H", "how": "a covalent bond breaks", "products_less_the_molecule": {"enthalpy_at_298_K_kJ_per_mol": {"ωB97M-V": 389.4, "PBE0-D3(BJ)": 366.7, "r²SCAN-D4": 367.7, "ωB97M(2)": 389.2, "CCSD(T)": 388.6}, "agreement": "They agree on its sign, and span 23 kJ/mol, or 6% of ωB97M-V's.", "the_same_in_plane_waves": {"rev-vdW-DF2": 374.5, "r²SCAN+rVV10": 367.5, "optB88-vdW": 374.6, "RPBE": 353.0}, "PBE0-D3(BJ)_entropy_at_298_K_and_1_bar_J_per_mol_K": 121}, "ceiling_on_the_forward_rate_at_300_°C": {"log10_per_s_in_100_Pa_of_N2": {"ωB97M-V": -19.6, "PBE0-D3(BJ)": -17.8, "r²SCAN-D4": -17.9, "ωB97M(2)": -19.6, "CCSD(T)": -19.6}, "in_ωB97M-V": {"at_high_pressure": {"log10_per_s": -18.5, "Arrhenius_energy_kJ_per_mol": 391, "log10_of_the_prefactor_per_s": 17.1}, "log10_of_the_share_of_10_Pa_of_this_reactant_that_this_step_alone_would_split_at_equilibrium": -12.5}}}], "these_channels_together": {"conditions": "10 Pa of the vapour in 100 Pa of N2. In ωB97M-V at 300 °C the fastest is SiH3OH → SiHOH + H2, which has the rate of its saddle. It's for single molecules, with no oligomer counted.", "fastest_of_them_at_300_°C": "the same in every method", "log10_of_the_forward_rate_per_s": {"100 °C": {"ωB97M-V": -24.4, "PBE0-D3(BJ)": -22.6, "r²SCAN-D4": -22.0, "ωB97M(2)": -25.5, "CCSD(T)": -24.9}, "200 °C": {"ωB97M-V": -16.4, "PBE0-D3(BJ)": -15.0, "r²SCAN-D4": -14.5, "ωB97M(2)": -17.3, "CCSD(T)": -16.8}, "300 °C": {"ωB97M-V": -11.2, "PBE0-D3(BJ)": -10.1, "r²SCAN-D4": -9.7, "ωB97M(2)": -11.9, "CCSD(T)": -11.5}, "400 °C": {"ωB97M-V": -7.5, "PBE0-D3(BJ)": -6.6, "r²SCAN-D4": -6.3, "ωB97M(2)": -8.2, "CCSD(T)": -7.8}}, "spread_across_methods_in_powers_of_ten": {"100 °C": 3.5, "200 °C": 2.7, "300 °C": 2.3, "400 °C": 1.9}, "°C_at_which_the_forward_rate_reaches_0.01_per_s": {"ωB97M-V": 650, "PBE0-D3(BJ)": 610, "r²SCAN-D4": 595, "ωB97M(2)": 675, "CCSD(T)": 660}, "°C_at_which_SiH3OH → SiHOH + H2_alone_would_split_1%_of_10_Pa_of_its_reactant_at_equilibrium": {"ωB97M-V": 390, "PBE0-D3(BJ)": 445, "r²SCAN-D4": 460, "ωB97M(2)": 410, "CCSD(T)": 410}}, "species": [{"species": "SiH3OH", "spin_in_ωB97M-V": "singlet", "in_PBE0-D3(BJ)": {"bond_lengths_Å": {"O–H": [0.96], "Si–O": [1.65], "Si–H": [1.48, 1.49]}, "dipole_moment_D": 1.28, "highest_filled_level_eV": -8.76, "orbital_gap_eV": 8.26, "zero_point_energy_kJ_per_mol": 100.8, "entropy_at_298_K_J_per_mol_K": 258, "atoms_Å": "O 0.000 0.000 0.000; H 0.813 0.488 -0.120; Si 0.105 -1.610 0.340; H 0.845 -1.854 1.607; H -1.290 -2.086 0.471; H 0.795 -2.355 -0.747"}}, {"species": "H", "spin_in_ωB97M-V": "doublet"}, {"species": "SiH2OH", "spin_in_ωB97M-V": "doublet", "in_PBE0-D3(BJ)": {"bond_lengths_Å": {"O–H": [0.96], "Si–O": [1.65], "Si–H": [1.49, 1.5]}, "atoms_Å": "O 0.000 0.000 0.000; H 0.128 0.886 0.337; Si -1.535 -0.612 0.024; H -1.399 -2.042 -0.357; H -2.146 -0.486 1.384"}}, {"species": "H2", "spin_in_ωB97M-V": "singlet", "in_PBE0-D3(BJ)": {"bond_lengths_Å": {"H–H": [0.74]}, "atoms_Å": "H 0.000 0.000 0.000; H -0.017 0.678 -0.309"}}, {"species": "SiHOH", "spin_in_ωB97M-V": "singlet", "in_PBE0-D3(BJ)": {"bond_lengths_Å": {"O–H": [0.96], "Si–O": [1.66], "Si–H": [1.53]}, "atoms_Å": "O 0.000 0.000 0.000; H 0.160 0.610 0.722; Si -1.589 -0.432 -0.194; H -1.316 -1.349 -1.390"}}, {"species": "SiH2O", "spin_in_ωB97M-V": "singlet", "in_PBE0-D3(BJ)": {"bond_lengths_Å": {"Si–O": [1.51], "Si–H": [1.49]}, "atoms_Å": "O 0.000 0.000 0.000; Si 0.135 -0.863 1.238; H 1.203 -0.693 2.255; H -0.784 -1.979 1.576"}}], "relaxed_again_in_plane_waves": {"method": "From the same search, relaxed in rev-vdW-DF2 with the spin held, and with vibrations by finite differences. Its entropy is harmonic, at 1 bar, with softer modes raised to 50 cm⁻¹.", "species": [{"species": "SiH3OH", "in_rev-vdW-DF2": {"spin": "singlet", "entropy_at_298_K_J_per_mol_K": 258, "wavenumbers_cm⁻¹_(imaginary_as_negative)": "199 665 694 812 884 923 941 964 2146 2147 2199 3763"}}]}, "run_times": ["search over shapes, conformers and spins, with the learned potential OrbMol-v2, 5 runs (2 to 6 atoms): 11 to 14 s each on 4 vCPUs (AMD EPYC, Intel Xeon).", "rev-vdW-DF2 relaxations and vibrations in plane waves, in the DFT code (6 atoms): 257 s on 8 vCPUs (AMD EPYC).", "single points in four functionals in plane waves, in the DFT code, 9 runs (1 to 6 atoms): 44 to 133 s each on 8 vCPUs (AMD EPYC).", "PBE0-D3(BJ) relaxations and vibrations, in the DFT code, 6 runs (1 to 6 atoms): 3 to 32 s each on 4 vCPUs (AMD EPYC).", "single points in four functionals, with PBE0's charges and bond orders, in the DFT code, 8 runs (1 to 6 atoms): 4 to 38 s each on 4 vCPUs (AMD EPYC).", "survey of the ways to fall apart, with the learned potential OrbMol-v2 (6 atoms): 29 s on 4 vCPUs (Intel Xeon).", "CCSD(T) in a triple-zeta basis, and MP2 in a quadruple-zeta one, in the DFT code, 8 runs (1 to 6 atoms): 2 to 15 s each on 4 vCPUs (AMD EPYC).", "search for a saddle point, with the learned potential OrbMol-v2, 3 runs (6 atoms): 62 to 77 s each on 4 vCPUs (AMD EPYC, Intel Xeon).", "PBE0-D3(BJ) saddle search and vibrations, in the DFT code, 2 runs (6 atoms): 46 to 47 s each on 4 vCPUs (AMD EPYC)."]}